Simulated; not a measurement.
{"formula": "Sc4Ta2Al3C3", "space_group": "C2/c", "property": "Bader charges", "method": {"name": "r²SCAN, with Bader's analysis of the density", "program": "our DFT code", "known_error": "In our tests on over 100 crystals, our DFT code's and VASP's mean charges of an element differed by 0.01 e in the median, and by about 0.3 e at most, in perchlorates, where our DFT code's match a calculation with all the electrons."}, "notes": ["A Bader charge is not an oxidation state: in a salt it's usually smaller, and in an alloy it also counts how the atoms share the space.", "Our own script averages the atoms' charges, and gives any maximum of the density on a bond between two like atoms of a non-metal or metalloid to those atoms.", "Electrons between the atoms, as in an electride, count as an atom's unless the density has a maximum there.", "The values leave out spin–orbit coupling."], "structure": {"cell": {"a": 9.733, "b": 5.634, "c": 14.598, "beta": 103.31}, "sites": [["Sc", "8f", 0.1142, 0.0738, 0.0908], ["Sc", "8f", 0.214, 0.0892, 0.4092], ["Ta", "8f", 0.0616, 0.412, 0.9229], ["Al", "4e", 0, 0.8663, 0.25], ["Al", "8f", 0.1412, 0.4428, 0.2485], ["C", "4c", 0.25, 0.25, 0], ["C", "8f", 0.0783, 0.2654, 0.5]], "relaxed_in": "r²SCAN", "starting_structure": "a calculated one from the Open Quantum Materials Database"}, "values": {"mean_charges_e": {"Sc": 1.58, "Ta": 1.21, "Al": -0.84, "C": -2.08}, "mean_basin_volumes_Å3": {"Sc": 10.8, "Ta": 16.0, "Al": 25.3, "C": 14.6}}, "ground_state": {"method": "r²SCAN", "program": "our DFT code", "energy_above_hull_meV_per_atom": 60, "magnetic_order": "none"}, "run_times": {"this_property": ["Our DFT code, r²SCAN single point with Bader charges (24 atoms, 243 k-points): 27 s on 16 vCPUs (AMD EPYC)."]}}